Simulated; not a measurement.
{"formula": "CaRuVO6", "space_group": "P-31c", "property": "electric field gradients and quadrupole couplings", "method": {"name": "r²SCAN", "program": "dft", "known_error": "In our tests on 74 crystals, none a known magnet or with a U, 83 quadrupole couplings lay typically 10% from the measured ones, but small ones can be far off, and in four salts with nearly degenerate d orbitals Fe's Mössbauer splittings were mostly 1.6 to 3 times too large."}, "notes": ["The gradients are for atoms at rest. Vzz is the tensor's principal value of largest size. A coupling is the size of eQVzz/h, for the isotope's tabulated quadrupole moment Q (Stone, IAEA, INDC(NDS)-0833, 2021).", "The gradients are those of the magnetic state, whose order, uneven filling of the orbitals or slight distortion can give a site a gradient or an asymmetry that the structure's symmetry forbids. Where it makes a site's atoms differ, the largest is given. An NQR line leaves out the hyperfine field of that order, which would split it.", "The remaining notes are on the crystal's structure and ground state.", "A non-collinear magnetic order, of which none was calculated, may be lower.", "r²SCAN can choose the wrong magnetic order, or give one to a crystal that really has none."], "caution": "The crystal's structure or ground state is in some doubt; see the notes after the results.", "structure": {"cell": {"a": 5.047, "c": 9.973}, "sites": [["Ca", "2b", 0, 0, 0], ["Ru", "2c", "1/3", "2/3", 0.25], ["V", "2d", "2/3", "1/3", 0.25], ["O", "12i", 0.0096, 0.3773, 0.6453]], "relaxed_in": "r²SCAN", "starting_structure": "a calculated one from the Alexandria database"}, "values": {"sites": {"Ca": {"Vzz_1e21_V_per_m2": -1.03, "asymmetry": 0.11, "isotope": "43Ca", "quadrupole_coupling_size_MHz": 1.02, "highest_NQR_line_MHz": 0.218}, "Ru": {"Vzz_1e21_V_per_m2": 1.46, "asymmetry": 0.16, "isotope": "101Ru", "quadrupole_coupling_size_MHz": 16.2, "highest_NQR_line_MHz": 4.83}, "V": {"Vzz_1e21_V_per_m2": 1.07, "asymmetry": 0.11, "Vzz_axis": "along c", "isotope": "51V", "quadrupole_coupling_size_MHz": 1.34, "highest_NQR_line_MHz": 0.287}, "O": {"Vzz_1e21_V_per_m2": 3.97, "asymmetry": 0.31, "isotope": "17O", "quadrupole_coupling_size_MHz": 2.46, "highest_NQR_line_MHz": 0.723}}}, "ground_state": {"method": "r²SCAN", "program": "dft", "energy_above_hull_meV_per_atom": 67, "magnetic_order": "antiferromagnetic"}, "notes_on_the_results": {"notes": ["By Löwdin's projections, V's d orbitals hold 3.14 electrons, and dxy + dx²−y² − (dxz + dyz)/2 − dz² is +0.07, with z along the axis of Vzz. These counts move charge from anions to cations, so they compare only between sites with like neighbours, and to about 0.03 electron. A positive imbalance makes Vzz more positive, but uneven p orbitals, which aren't counted, often outweigh it.", "The remaining notes are on the crystal's structure and ground state.", "Without a U, the gap in r²SCAN of a compound with moments on an open d shell can be several times too narrow.", "The ground state leaves out spin–orbit coupling, which is strong on Ru, and can change or remove the moments, and with them the order and any gap."]}, "run_times": {"this_property": ["r²SCAN single point with electric field gradients (36 atoms, 128 k-points, spin-polarised): 49 s on 16 vCPUs (AMD EPYC).", "r²SCAN single point (36 atoms, 128 k-points, spin-polarised): 59 s on 16 vCPUs (AMD EPYC).", "Together these used 29 vCPU-minutes."]}}